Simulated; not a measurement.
{"formula": "Y4Si3S12", "space_group": "R3c", "property": "spin–orbit splittings at the band edges", "method": {"name": "r²SCAN with spin–orbit coupling", "program": "dft", "known_error": "In our tests on 11 semiconductors with no atom heavier than tellurium, r²SCAN's split-off energies were typically 5% under the measured ones (in Carrier and Wei, arXiv:cond-mat/0403409), while its gaps are usually too narrow, and its spin splittings have had only one test against measurement (Sakano et al., arXiv:1205.3005)."}, "notes": ["The bands, and so the gap, were made self-consistent with spin–orbit coupling, with no atom moved.", "Coordinates of k are in the reciprocal axes of the conventional cell.", "The remaining notes are on the crystal's structure and ground state.", "The gap in r²SCAN is typically 20 to 30% too narrow, by our tests."], "values": {"r²SCAN_gap_without_the_coupling_eV": 2.48, "r²SCAN_gap_with_the_coupling_eV": 2.47, "valence_top_at": "near k = (0.17, 0.04, 0)", "conduction_bottom_at": "Γ", "valence_spin_splitting_meV": 1, "conduction_spin_splitting_meV": 0, "conduction_spin_splitting_coefficient_α_eV_Å": "under 0.05"}, "measured": ["Measured: band gap 2.5 eV (trigonal)."], "structure": {"cell": {"a": 18.958, "c": 7.722}, "sites": [["Y", "6a", 0, 0, 0], ["Y", "18b", 0.0073, 0.2351, 0.2192], ["Si", "18b", 0.1474, 0.4678, 0.333], ["S", "18b", 0.0655, 0.3978, 0.5332], ["S", "18b", 0.0864, 0.2036, 0.5132], ["S", "18b", 0.124, 0.0606, 0.2488], ["S", "18b", 0.1498, 0.3802, 0.1683]], "relaxed_in": "r²SCAN", "starting_structure": "a guess, made by putting other elements into another crystal's structure, and relaxing or resizing it with learned potentials"}, "ground_state": {"method": "r²SCAN", "program": "dft", "energy_above_hull_meV_per_atom": 16, "magnetic_order": "none"}, "notes_on_the_results": {"notes": ["Without the coupling, neither edge is a threefold level that lies clear of the other bands, so no split-off energy is given.", "Spins at the valence edge: the band's two branches lie within 1 meV of each other. The edge lies 0.073 Å⁻¹ from Γ, where time reversal makes them meet, and 10 meV higher than the band there. That is more than the splitting, so the edge has been moved by something else, and no linear coefficient describes it.", "Spins at the conduction edge: the band's two branches lie within 1 meV of each other. Near Γ they have no splitting that is linear in k, or one with a coefficient under 0.05 eV Å. The fit gives about 0.018, which is too small to be resolved here.", "The remaining notes are on the crystal's structure and ground state.", "The crystal lies 16 meV per atom above another structure of this formula, one built by analogy with a form of Gd₄Si₃S₁₂, in space group P2_1/c."]}, "run_times": {"this_property": ["r²SCAN+SOC single point with band energies (38 atoms, 3×3×3 k-mesh, with a search for the band edges over many further k-points): 1.9 min on 16 vCPUs (AMD EPYC)."]}}